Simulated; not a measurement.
{"material": "ZrO2 with uncompensated vacancies on 1.56% of the O sites, as a (001) film at -2% biaxial strain", "series": ["ZrO2 with n uncompensated anion vacancies, in a cell of 32 formula units, as a (001) film at -2% strain: the number n changes", "Fluorite oxides with 1 uncompensated anion vacancy, in a cell of 32 formula units, as a (001) film at -2% strain: the host changes", "ZrO2 with 1 uncompensated anion vacancy, in a cell of 32 formula units, as a (001) film: the strain changes"], "method": "Plane-wave PAW DFT in our DFT code, with static nuclei, in a neutral periodic cell of 32 formula units, Zr32O63. Structures were searched with the learned potential PET-MAD, which also proposed the steps, and relaxed on r²SCAN+rVV10's forces at the k-point (¼, ¼, ¼). Values in r²SCAN, PBEsol and LDA are each relaxed again in that functional, on its own lattice, and HSE06's are single points on the r²SCAN+rVV10 structures. Energies, gaps and charges are taken on four k-points that include Γ, after a search for lower electronic states, which also tries spin in the main method, and in the others if the gap is narrow. A gap is between the last filled and the first empty level there, a defect's included. The smooth cutoff is centred at 570 eV, or 510 eV in HSE06. The film is a bulk cell with no surfaces, whose plane is held at this strain from the same composition's stress-free polar phase (positive is tensile). It can stretch and shear out of that plane. The polar phase's long axis is a, its polar and spacer layers alternate along b, and its polar axis is c. Space groups are those of the pure oxides. Each phase was tested for a plateau by relaxing its atoms further, towards 0.001 eV/Å, and then its cell if they moved, and any fall of over 0.5 meV per formula unit was kept. Coordinations are Hoppe's effective ones, with their weighted bond lengths. Uncompensated vacancies were put in one at a time, and r²SCAN+rVV10 tried each on every distinct site of each stress-free phase. The search for the tetragonal phase leans against forms in which Hf and Zr lose their eighth bond, and of two searches for a sevenfold phase, one that keeps it whole is preferred to one that half collapses. Each rival phase is clamped to the same plane, in the lowest of the orientations that fit it best. The polar phase has the film's named orientation, and is listed again in its own lowest one, which is the fair match for its rivals. Lattices are in the first one's axes. The orientations that are tried follow the pure phase's shape and symmetry, so with dopants or vacancies an untried one can lie lower. The other methods keep the main one's orientations, which needn't be their lowest, as the functionals differ in how far they favour a denser one. A phase that wasn't found may last in an orientation that fits less well. Two cells' levels are lined up by the mean electrostatic potential at their O atoms. There is no vibrational, surface or interface energy.", "known_errors": ["The checks against measurements give mean differences, for r²SCAN+rVV10 unless another method is named. Our marks were set beforehand. A value's is in brackets, and changes between compositions or stresses have to be within 50% of their size, with 80% going the right way.", "The polar phase's lattice constants, against measured ones of HfO2 with Ce, Y or Zr and of ZrO2: 0.6% off on 16 values (mark 1%). This met our marks.", "The HSE06 gap, against a film of Hf0.5Zr0.5O2: 6% too high on 1 value (mark 10%). This met our marks.", "The tetragonal phase's energy over the monoclinic's at 0 K, against the heats of that change in hot HfO2 and ZrO2: 28% too high on 2 values (mark 30%); the change is 98% off. This missed our marks.", "Whether the dopants with which one lab found a high remanent polarisation (Y, La, Sr, Ba, Nd, Sm and Er) favour polar over monoclinic HfO2, at 6.25%, more than those with a low one (Al, Ga, In, Mg, Co and Ni): 42 of 42 pairs go the right way. This met our marks. The order within either group wasn't tested.", "Which way HfO2's phases move with more Y, Sr, Ba, Mg or Ce, against experiment: 5 of 6 go the right way. This met our marks. The wrong one is Mg's.", "Other dopants weren't checked, nor the effects of vacancies or strain.", "VASP's r²SCAN+rVV10 differs by 6% on 23 energies (of 36 meV per formula unit on average).", "In undoped crystals, on 33 energies (of 47 meV per formula unit on average), the differences from the RPA are 6% for r²SCAN+rVV10, 33% for r²SCAN, 13% for PBEsol, 35% for LDA and 50% for HSE06.", "A doped cell's stress-free phases are searched twice, the second time harder. So a lower form may remain.", "Another quasi-random arrangement of the dopants changed 84 energies between phases by 24% on average, and 28 meV per formula unit at most."], "energy_over_the_polar_phase_meV_per_formula_unit": {"monoclinic (P2₁/c)": {"r²SCAN+rVV10": -20.8, "r²SCAN": -35.5, "PBEsol": -36.4, "LDA": -23.0, "HSE06": -43.3, "methods_agree_on_the_sign": "yes"}, "antipolar orthorhombic (Pbca)": {"r²SCAN+rVV10": -42.5, "r²SCAN": -38.0, "PBEsol": -39.4, "LDA": -43.0, "HSE06": -32.3, "methods_agree_on_the_sign": "yes"}, "tetragonal (P4₂/nmc)": {"r²SCAN+rVV10": 13.3, "r²SCAN": 18.3, "PBEsol": 11.8, "LDA": -7.9, "HSE06": 17.7, "methods_agree_on_the_sign": "no"}, "best-oriented polar": {"r²SCAN+rVV10": -21.6, "r²SCAN": -20.9, "PBEsol": -21.1, "LDA": -22.6, "HSE06": -18.1, "methods_agree_on_the_sign": "yes"}}, "lowest_of_these": {"r²SCAN+rVV10": "antipolar", "r²SCAN": "antipolar", "PBEsol": "antipolar", "LDA": "antipolar", "HSE06": "monoclinic"}, "changes": {"from": "ZrO2 with uncompensated vacancies on 1.56% of the O sites, as a (001) film at 0% biaxial strain", "the monoclinic (P2₁/c) phase's energy over that of the polar phase in the film's named orientation, in meV per formula unit": {"r²SCAN+rVV10": 4.3, "r²SCAN": 2.9, "PBEsol": 5.6, "LDA": 6.9, "HSE06": 5.3, "methods_agree_on_the_sign": "yes"}, "the antipolar orthorhombic (Pbca) phase's energy over that of the polar phase in the film's named orientation, in meV per formula unit": {"r²SCAN+rVV10": -27.7, "r²SCAN": -27.2, "PBEsol": -26.8, "LDA": -28.3, "HSE06": -24.0, "methods_agree_on_the_sign": "yes"}, "the tetragonal (P4₂/nmc) phase's energy over that of the polar phase in the film's named orientation, in meV per formula unit": {"r²SCAN+rVV10": -16.9, "r²SCAN": -13.8, "PBEsol": -19.7, "LDA": -29.3, "HSE06": -16.8, "methods_agree_on_the_sign": "yes"}, "the best-oriented polar phase's energy over that of the polar phase in the film's named orientation, in meV per formula unit": {"r²SCAN+rVV10": -21.6, "r²SCAN": -20.9, "PBEsol": -21.1, "LDA": -22.6, "HSE06": -18.1, "methods_agree_on_the_sign": "yes"}, "the polar phase's gap, in eV": {"r²SCAN+rVV10": 0.07, "r²SCAN": 0.07, "PBEsol": 0.06, "LDA": 0.05, "HSE06": 0.07, "methods_agree_on_the_sign": "yes"}, "the polar phase's last filled and first empty levels, in eV": {"HSE06": [-0.03, 0.04]}}, "phases": {"polar orthorhombic (Pca2₁)": {"search": "PET-MAD relaxed 1 start, of which 1 kept this phase, and r²SCAN+rVV10 refined 2.", "r²SCAN+rVV10": {"a_b_c_A": [5.165, 4.96, 5.145], "volume_per_cation_site_A3": 32.95, "by_element": {"Zr": {"coordination": 6.7, "bond_A": 2.129, "bader_charge_e": 2.65}, "O": {"coordination": 3.4, "bond_A": 2.127, "bader_charge_e": -1.34}}, "mean_anion_shifts_from_fluorite_A": {"tetragonal_along_a": 0.351, "polar_along_c": 0.313, "antipolar_along_c": 0.308}, "mean_stress_in_the_plane_GPa": -9.7, "rms_shift_from_the_pure_phase_A": 0.05}, "r²SCAN": {"a_b_c_A": [5.178, 4.971, 5.158]}, "PBEsol": {"a_b_c_A": [5.15, 4.95, 5.134]}, "LDA": {"a_b_c_A": [5.108, 4.916, 5.097]}, "gap_eV": {"r²SCAN+rVV10": 1.76, "r²SCAN": 1.74, "PBEsol": 1.41, "LDA": 1.37, "HSE06": 2.39}, "lowest_sites_found": [{"what": "anion vacancy", "bonded_sites": ["Zr", "Zr", "Zr", "Zr"]}]}, "monoclinic (P2₁/c)": {"search": "PET-MAD relaxed 4 starts, of which 4 kept this phase, and r²SCAN+rVV10 refined 5.", "r²SCAN+rVV10": {"a_b_c_A": [5.165, 4.96, 5.347], "angles_deg": [97.8, 90.0, 90.0], "volume_per_cation_site_A3": 33.93, "by_element": {"Zr": {"coordination": 6.5, "bond_A": 2.122, "bader_charge_e": 2.64}, "O": {"coordination": 3.4, "bond_A": 2.122, "bader_charge_e": -1.34}}, "mean_stress_in_the_plane_GPa": -9.5}, "r²SCAN": {"a_b_c_A": [5.178, 4.971, 5.388], "angles_deg": [98.0, 90.0, 90.0]}, "PBEsol": {"a_b_c_A": [5.15, 4.95, 5.359], "angles_deg": [98.2, 90.0, 90.0]}, "LDA": {"a_b_c_A": [5.108, 4.916, 5.305], "angles_deg": [98.2, 90.0, 90.0]}, "gap_eV": {"r²SCAN+rVV10": 1.57, "r²SCAN": 1.51, "PBEsol": 1.11, "LDA": 1.09, "HSE06": 2.2}, "last_filled_and_first_empty_levels'_shifts_from_the_polar_phase_eV": {"HSE06": [-0.02, -0.2]}, "lowest_sites_found": [{"what": "anion vacancy", "bonded_sites": ["Zr", "Zr", "Zr", "Zr"]}]}, "antipolar orthorhombic (Pbca)": {"search": "PET-MAD relaxed 3 starts, of which 3 kept this phase, and r²SCAN+rVV10 refined 2.", "r²SCAN+rVV10": {"a_b_c_A": [5.165, 4.96, 5.263], "volume_per_cation_site_A3": 33.71, "by_element": {"Zr": {"coordination": 6.7, "bond_A": 2.149, "bader_charge_e": 2.65}, "O": {"coordination": 3.4, "bond_A": 2.147, "bader_charge_e": -1.35}}, "mean_stress_in_the_plane_GPa": 1.0}, "r²SCAN": {"a_b_c_A": [5.178, 4.971, 5.273]}, "PBEsol": {"a_b_c_A": [5.15, 4.95, 5.25]}, "LDA": {"a_b_c_A": [5.108, 4.916, 5.213]}, "gap_eV": {"r²SCAN+rVV10": 1.63, "r²SCAN": 1.61, "PBEsol": 1.25, "LDA": 1.21, "HSE06": 2.26}, "last_filled_and_first_empty_levels'_shifts_from_the_polar_phase_eV": {"HSE06": [-0.01, -0.14]}, "lowest_sites_found": [{"what": "anion vacancy", "bonded_sites": ["Zr", "Zr", "Zr", "Zr"]}]}, "tetragonal (P4₂/nmc)": {"search": "PET-MAD relaxed 2 starts, of which 2 kept this phase, and r²SCAN+rVV10 refined 3.", "r²SCAN+rVV10": {"a_b_c_A": [5.165, 4.96, 5.118], "angles_deg": [89.9, 90.0, 90.0], "volume_per_cation_site_A3": 32.78, "by_element": {"Zr": {"coordination": 6.8, "bond_A": 2.149, "bader_charge_e": 2.66}, "O": {"coordination": 3.4, "bond_A": 2.149, "bader_charge_e": -1.35}}, "mean_stress_in_the_plane_GPa": -7.4, "rms_shift_from_the_pure_phase_A": 0.04, "share_of_Hf_and_Zr_with_eight_bonds_of_those_that_vacancies_allow": 1}, "r²SCAN": {"a_b_c_A": [5.178, 4.971, 5.13]}, "PBEsol": {"a_b_c_A": [5.15, 4.95, 5.104]}, "LDA": {"a_b_c_A": [5.108, 4.916, 5.062]}, "gap_eV": {"r²SCAN+rVV10": 1.58, "r²SCAN": 1.59, "PBEsol": 1.17, "LDA": 1.06, "HSE06": 2.24}, "last_filled_and_first_empty_levels'_shifts_from_the_polar_phase_eV": {"HSE06": [0.29, 0.13]}, "lowest_sites_found": [{"what": "anion vacancy", "bonded_sites": ["Zr", "Zr", "Zr", "Zr"]}]}, "best-oriented polar": {"search": "PET-MAD relaxed 2 starts, of which 2 kept this phase, and r²SCAN+rVV10 refined 3.", "r²SCAN+rVV10": {"a_b_c_A": [5.165, 4.96, 5.286], "volume_per_cation_site_A3": 33.85, "by_element": {"Zr": {"coordination": 6.6, "bond_A": 2.145, "bader_charge_e": 2.65}, "O": {"coordination": 3.4, "bond_A": 2.143, "bader_charge_e": -1.35}}, "mean_stress_in_the_plane_GPa": -0.2}, "r²SCAN": {"a_b_c_A": [5.178, 4.971, 5.3]}, "PBEsol": {"a_b_c_A": [5.15, 4.95, 5.271]}, "LDA": {"a_b_c_A": [5.108, 4.916, 5.228]}, "gap_eV": {"r²SCAN+rVV10": 1.67, "r²SCAN": 1.65, "PBEsol": 1.32, "LDA": 1.28, "HSE06": 2.3}, "last_filled_and_first_empty_levels'_shifts_from_the_polar_phase_eV": {"HSE06": [0.02, -0.08]}}, "non-polar orthorhombic (Pbcn)": {"not_found": "It wasn't found without stress, so it wasn't tried as a film."}}, "r²SCAN+rVV10_structure_of_the_polar_phase": {"cell_A": [[10.329, 0.0, 0.0], [0.0, 9.92, 0.0], [-0.001, 0.007, 10.289]], "fractional_positions": {"Zr": "0.0168 0.0084 0.0013; 0.0166 0.0099 0.4990; 0.9834 0.2418 0.2511; 0.9837 0.2404 0.7506; 0.0162 0.5097 0.9987; 0.0158 0.5102 0.5007; 0.9844 0.7414 0.2494; 0.9841 0.7410 0.7502; 0.2355 0.0100 0.2475; 0.2341 0.0089 0.7505; 0.2634 0.2393 0.0020; 0.2665 0.2403 0.4991; 0.2341 0.5091 0.2501; 0.2340 0.5094 0.7497; 0.2664 0.7398 0.9997; 0.2660 0.7411 0.4995; 0.5159 0.0095 0.0000; 0.5156 0.0096 0.5001; 0.4839 0.2400 0.2503; 0.4833 0.2404 0.7509; 0.5158 0.5087 0.9996; 0.5158 0.5097 0.5002; 0.4837 0.7401 0.2496; 0.4844 0.7404 0.7499; 0.7345 0.0097 0.2505; 0.7341 0.0098 0.7500; 0.7666 0.2408 0.9998; 0.7658 0.2405 0.5005; 0.7337 0.5099 0.2502; 0.7340 0.5094 0.7499; 0.7661 0.7401 0.9995; 0.7659 0.7408 0.5000", "O": "0.1204 0.1471 0.3702; 0.1310 0.1477 0.6258; 0.1182 0.1483 0.8822; 0.0667 0.4081 0.1783; 0.1853 0.4129 0.4342; 0.0638 0.4132 0.6847; 0.1863 0.4130 0.9337; 0.1303 0.6467 0.1256; 0.1189 0.6466 0.3747; 0.1308 0.6475 0.6252; 0.1194 0.6465 0.8749; 0.0647 0.9166 0.1850; 0.1855 0.9136 0.4367; 0.0632 0.9142 0.6852; 0.1859 0.9111 0.9327; 0.3794 0.1027 0.1252; 0.3700 0.1030 0.3762; 0.3808 0.1032 0.6259; 0.3681 0.1030 0.8759; 0.3098 0.3324 0.1882; 0.4360 0.3373 0.4343; 0.3143 0.3374 0.6837; 0.4358 0.3352 0.9374; 0.3803 0.6005 0.1253; 0.3690 0.6029 0.3752; 0.3809 0.6037 0.6252; 0.3695 0.6026 0.8751; 0.3140 0.8348 0.1834; 0.4360 0.8369 0.4339; 0.3142 0.8377 0.6843; 0.4363 0.8368 0.9344; 0.6320 0.1462 0.1255; 0.6192 0.1473 0.3755; 0.6306 0.1472 0.6257; 0.6189 0.1467 0.8757; 0.5626 0.4129 0.1852; 0.6862 0.4134 0.4350; 0.5636 0.4130 0.6851; 0.6855 0.4125 0.9341; 0.6307 0.6468 0.1253; 0.6189 0.6471 0.3756; 0.6310 0.6468 0.6253; 0.6192 0.6467 0.8752; 0.5640 0.9131 0.1847; 0.6858 0.9131 0.4336; 0.5641 0.9128 0.6840; 0.6859 0.9128 0.9343; 0.8864 0.1066 0.1255; 0.8688 0.1031 0.3758; 0.8810 0.1030 0.6254; 0.8688 0.1027 0.8756; 0.8128 0.3381 0.1842; 0.9366 0.3370 0.4356; 0.8143 0.3368 0.6845; 0.9347 0.3382 0.9325; 0.8813 0.6031 0.1256; 0.8693 0.6038 0.3750; 0.8808 0.6034 0.6253; 0.8688 0.6027 0.8748; 0.8151 0.8387 0.1832; 0.9358 0.8377 0.4338; 0.8139 0.8371 0.6845; 0.9368 0.8345 0.9355"}}, "run_times": ["one phase's search with PET-MAD, and its r²SCAN+rVV10 relaxations in our DFT code, 5 runs (96 atoms): 53 to 155 s each on 4 vCPUs (AMD EPYC).", "r²SCAN+rVV10 single points in our DFT code with a vacancy on each distinct site, and relaxations with steps from PET-MAD, 4 runs (95 atoms): 290 to 429 s each on 4 vCPUs (AMD EPYC).", "tighter r²SCAN+rVV10 relaxations of the phases in our DFT code, 6 runs (95 atoms): 45 to 113 s each on 8 vCPUs (AMD EPYC, AMD EPYC 9755, Intel Xeon 6975P-C, Intel Xeon Platinum 8488C).", "one phase's r²SCAN+rVV10 relaxations in our DFT code as a clamped film, with starts and steps from PET-MAD, 5 runs (95 atoms): 235 to 1,310 s each on 8 vCPUs (AMD EPYC, AMD EPYC 9755, Intel Xeon, Intel Xeon 6975P-C).", "r²SCAN+rVV10 single points in our DFT code, with a search for lower electronic states and Bader charges (95 atoms): 3,358 s on 8 vCPUs (Intel Xeon 6975P-C).", "the phases, bands and saddle relaxed again in r²SCAN, in our DFT code, with steps from PET-MAD (95 atoms): 2,304 s on 8 vCPUs (AMD EPYC 9755).", "tighter r²SCAN relaxations of the phases in our DFT code (95 atoms): 193 s on 8 vCPUs (AMD EPYC 9755).", "r²SCAN single points in our DFT code, with a search for lower electronic states (95 atoms): 647 s on 8 vCPUs (AMD EPYC 9755).", "the phases, bands and saddle relaxed again in PBEsol, in our DFT code, with steps from PET-MAD (95 atoms): 1,264 s on 8 vCPUs (AMD EPYC 9755).", "tighter PBEsol relaxations of the phases in our DFT code (95 atoms): 172 s on 8 vCPUs (AMD EPYC 9755).", "PBEsol single points in our DFT code, with a search for lower electronic states (95 atoms): 204 s on 8 vCPUs (AMD EPYC 9755).", "the phases, bands and saddle relaxed again in LDA, in our DFT code, with steps from PET-MAD (95 atoms): 1,941 s on 8 vCPUs (AMD EPYC 9755).", "tighter LDA relaxations of the phases in our DFT code (95 atoms): 134 s on 8 vCPUs (AMD EPYC 9755).", "LDA single points in our DFT code, with a search for lower electronic states (95 atoms): 154 s on 8 vCPUs (AMD EPYC 9755).", "HSE06 single points in our DFT code, with a search for lower electronic states (95 atoms): 57 s on one H100."]}